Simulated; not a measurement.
{"material": "amorphous Sc₀.₈Ba₀.₂O₁.₄ on 4H-SiC", "family": "amorphous insulators on GaN and silicon carbide", "design": {"channel": "4H-SiC", "host": "Sc", "guest": "Ba", "share": 0.2, "nitrogen": 0}, "what": "one periodic stack of amorphous Sc₀.₈Ba₀.₂O₁.₄ and 4H-SiC(0001), with two interfaces", "formula": "Ba8Sc32C120H24O68Si120", "method": "Quenched from the melt with the learned potential PET-MAD, and partly relaxed in r²SCAN with the channel's inner planes held. The barriers use this stack's line-up, HSE06 edges for the channel, and dielectric-dependent PBE0 edges for the vibrating glass. The channel is two mirrored halves, whose backs are capped with hydrogen and face each other across a gap.", "check_against_measurements": {"summary": "Barriers for holes were compared with 18 photoemission values from three groups, mostly of simple oxides on GaN. A change of insulator within one group's values was 0.63 eV off, against 1.03 eV for predicting no change, but among the metal oxides alone it was hardly better than predicting no change. Barriers for electrons failed the same check (1.6 eV off, no better than no change), and oxynitrides, the interface's own dipole and the other properties are unchecked.", "properties": {"barrier for holes": {"bar": "missed, with an error in a change of 0.63 eV, where 0.5 was allowed and predicting no change gives 1.03", "least_change_taken_as_resolved": "0.65 eV"}}, "failed": {"barrier for electrons": "an error in a change of 1.63 eV, against a bar of 0.50 and 1.60 for predicting no change"}}, "known_limit": "Against 12 measured cases on GaN and SiC, ten of this method's conduction edges were within about 0.8 eV, as often high as low. MgO's was about 3 eV too low, and that of an oxide of Al and Ti 1.5 eV too high. So a change in the barrier for electrons between insulators was no better than predicting none.", "caveats": ["By our own rule, a cell is partly crystallised if its cations' strongest Bragg peak is over half a perfect crystal's. Glassy ones have 0.15 to 0.4 of it, and some lie between.", "The hybrid's gaps of these glasses can miss those of real films by about 2 eV either way. Silica's is 9.9 eV against a measured 8.9 (Afanas'ev and Stesmans, 2000), and MgO's barriers on GaN are 2.3 eV for holes and 0.1 for electrons, against a measured 1.2 and 2.8 (Supardan and colleagues, 2019)."], "quench_ps": 13.8, "partly_crystallised": false, "strongest_bragg_peak_of_the_cations": 0.254, "barriers_ev": {"electrons": 0.772, "holes": 1.695}, "r2scan_gap_at_one_k_point_ev": 1.089, "largest_force_left_ev_angstrom": 0.08, "structure_from_learned_potential": {"lattice_angstrom": [[9.228, 5.328, 0.0], [-9.228, 5.328, 0.0], [0.0, 0.0, 46.424]], "sites_fractional": [["Si", 0.997, 0.5012, 0.5911], ["Si", 0.1607, 0.8319, 0.5919], ["Si", 0.9951, 0.9982, 0.5904], ["Si", 0.1619, 0.3328, 0.59], ["Si", 0.3303, 0.6684, 0.591], ["Si", 0.3305, 0.1675, 0.5905], ["Si", 0.4952, 0.5001, 0.5897], ["Si", 0.6624, 0.8354, 0.5907], ["Si", 0.4959, 0.9992, 0.5914], ["Si", 0.6626, 0.3345, 0.5901], ["Si", 0.8301, 0.6681, 0.5911], ["Si", 0.8301, 0.1676, 0.5903], ["C", 0.1643, 0.6675, 0.5774], ["C", 0.33, 0.9998, 0.5779], ["C", 0.1628, 0.1659, 0.5771], ["C", 0.329, 0.5002, 0.577], ["C", 0.4968, 0.8341, 0.5771], ["C", 0.4965, 0.3341, 0.5765], ["C", 0.6628, 0.6679, 0.5773], ["C", 0.8298, 0.0005, 0.5771], ["C", 0.6632, 0.1667, 0.5772], ["C", 0.8302, 0.5013, 0.5774], ["C", 0.9961, 0.8333, 0.5768], ["C", 0.9964, 0.3331, 0.5768], ["Si", 0.1663, 0.6669, 0.5366], ["Si", 0.3327, 0.9997, 0.5367], ["Si", 0.1659, 0.1663, 0.5362], ["Si", 0.3324, 0.5001, 0.5362], ["Si", 0.4993, 0.8335, 0.5363], ["Si", 0.4994, 0.3334, 0.536], ["Si", 0.6662, 0.667, 0.5363], ["Si", 0.8327, 1.0, 0.5362], ["Si", 0.666, 0.1665, 0.5363], ["Si", 0.833, 0.5005, 0.5365], ["Si", 0.9994, 0.8332, 0.5363], ["Si", 0.9993, 0.3333, 0.5362], ["C", 0.1667, 0.5, 0.5226], ["C", 0.3333, 0.8333, 0.5226], ["C", 0.1667, 1.0, 0.5226], ["C", 0.3333, 0.3333, 0.5226], ["C", 0.5, 0.6667, 0.5226], ["C", 0.5, 0.1667, 0.5226], ["C", 0.6667, 0.5, 0.5226], ["C", 0.8333, 0.8333, 0.5226], ["C", 0.6667, 1.0, 0.5226], ["C", 0.8333, 0.3333, 0.5226], ["C", 0.0, 0.6667, 0.5226], ["C", 0.0, 0.1667, 0.5226], ["Si", 0.1667, 0.5, 0.4818], ["Si", 0.3333, 0.8333, 0.4818], ["Si", 0.1667, 1.0, 0.4818], ["Si", 0.3333, 0.3333, 0.4818], ["Si", 0.5, 0.6667, 0.4818], ["Si", 0.5, 0.1667, 0.4818], ["Si", 0.6667, 0.5, 0.4818], ["Si", 0.8333, 0.8333, 0.4818], ["Si", 0.6667, 1.0, 0.4818], ["Si", 0.8333, 0.3333, 0.4818], ["Si", 0.0, 0.6667, 0.4818], ["Si", 0.0, 0.1667, 0.4818], ["C", 0.1667, 0.6667, 0.4682], ["C", 0.3333, 0.0, 0.4682], ["C", 0.1667, 0.1667, 0.4682], ["C", 0.3333, 0.5, 0.4682], ["C", 0.5, 0.8333, 0.4682], ["C", 0.5, 0.3333, 0.4682], ["C", 0.6667, 0.6667, 0.4682], ["C", 0.8333, 0.0, 0.4682], ["C", 0.6667, 0.1667, 0.4682], ["C", 0.8333, 0.5, 0.4682], ["C", 0.0, 0.8333, 0.4682], ["C", 0.0, 0.3333, 0.4682], ["Si", 0.1667, 0.6667, 0.4276], ["Si", 0.3333, 0.0, 0.4276], ["Si", 0.1667, 0.1667, 0.4276], ["Si", 0.3333, 0.5, 0.4276], ["Si", 0.5, 0.8333, 0.4276], ["Si", 0.5, 0.3333, 0.4276], ["Si", 0.6667, 0.6667, 0.4276], ["Si", 0.8333, 0.0, 0.4276], ["Si", 0.6667, 0.1667, 0.4276], ["Si", 0.8333, 0.5, 0.4276], ["Si", 0.0, 0.8333, 0.4276], ["Si", 0.0, 0.3333, 0.4276], ["C", 1.0, 0.5, 0.4142], ["C", 0.1667, 0.8333, 0.4142], ["C", 0.0, 0.0, 0.4142], ["C", 0.1667, 0.3333, 0.4142], ["C", 0.3333, 0.6667, 0.4142], ["C", 0.3333, 0.1667, 0.4142], ["C", 0.5, 0.5, 0.4142], ["C", 0.6667, 0.8333, 0.4142], ["C", 0.5, 1.0, 0.4142], ["C", 0.6667, 0.3333, 0.4142], ["C", 0.8333, 0.6667, 0.4142], ["C", 0.8333, 0.1667, 0.4142], ["Si", 1.0, 0.5, 0.3734], ["Si", 0.1667, 0.8333, 0.3734], ["Si", 0.0, 0.0, 0.3734], ["Si", 0.1667, 0.3333, 0.3734], ["Si", 0.3333, 0.6667, 0.3734], ["Si", 0.3333, 0.1667, 0.3734], ["Si", 0.5, 0.5, 0.3734], ["Si", 0.6667, 0.8333, 0.3734], ["Si", 0.5, 1.0, 0.3734], ["Si", 0.6667, 0.3333, 0.3734], ["Si", 0.8333, 0.6667, 0.3734], ["Si", 0.8333, 0.1667, 0.3734], ["C", 0.1667, 0.6667, 0.3598], ["C", 0.3333, 0.0, 0.3598], ["C", 0.1667, 0.1667, 0.3598], ["C", 0.3333, 0.5, 0.3598], ["C", 0.5, 0.8333, 0.3598], ["C", 0.5, 0.3333, 0.3598], ["C", 0.6667, 0.6667, 0.3598], ["C", 0.8333, 0.0, 0.3598], ["C", 0.6667, 0.1667, 0.3598], ["C", 0.8333, 0.5, 0.3598], ["C", 0.0, 0.8333, 0.3598], ["C", 0.0, 0.3333, 0.3598], ["H", 0.1667, 0.6667, 0.3367], ["H", 0.3333, 0.0, 0.3367], ["H", 0.1667, 0.1667, 0.3367], ["H", 0.3333, 0.5, 0.3367], ["H", 0.5, 0.8333, 0.3367], ["H", 0.5, 0.3333, 0.3367], ["H", 0.6667, 0.6667, 0.3367], ["H", 0.8333, 0.0, 0.3367], ["H", 0.6667, 0.1667, 0.3367], ["H", 0.8333, 0.5, 0.3367], ["H", 0.0, 0.8333, 0.3367], ["H", 0.0, 0.3333, 0.3367], ["Si", 0.0034, 0.5041, 0.9991], ["Si", 0.1694, 0.8343, 0.0039], ["Si", 0.0038, 0.0038, 0.9995], ["Si", 0.1702, 0.3378, 0.9997], ["Si", 0.3391, 0.6683, 0.9999], ["Si", 0.3374, 0.171, 0.9973], ["Si", 0.5062, 0.5052, 0.9988], ["Si", 0.6717, 0.8371, 0.0004], ["Si", 0.5047, 0.0011, 0.9984], ["Si", 0.6737, 0.3366, 0.9992], ["Si", 0.8368, 0.6684, 0.9999], ["Si", 0.8364, 0.1688, 0.0001], ["C", 0.1705, 0.6672, 0.0138], ["C", 0.3386, 0.0039, 0.0127], ["C", 0.1707, 0.1697, 0.0128], ["C", 0.3373, 0.5021, 0.0136], ["C", 0.5035, 0.836, 0.0134], ["C", 0.5044, 0.3354, 0.0123], ["C", 0.6721, 0.6705, 0.0137], ["C", 0.8379, 0.0033, 0.014], ["C", 0.6684, 0.1673, 0.0132], ["C", 0.8378, 0.5034, 0.0135], ["C", 0.002, 0.836, 0.0138], ["C", 0.0024, 0.3373, 0.0133], ["Si", 0.1671, 0.6662, 0.0545], ["Si", 0.3347, 0.0012, 0.054], ["Si", 0.1677, 0.1675, 0.0536], ["Si", 0.3342, 0.5002, 0.054], ["Si", 0.5007, 0.8339, 0.054], ["Si", 0.5004, 0.3335, 0.0533], ["Si", 0.6674, 0.667, 0.0541], ["Si", 0.8342, 0.0007, 0.0542], ["Si", 0.6666, 0.1665, 0.0538], ["Si", 0.8337, 0.5003, 0.054], ["Si", 1.0, 0.8338, 0.0546], ["Si", 0.0002, 0.3341, 0.0539], ["C", 0.1667, 0.5, 0.0677], ["C", 0.3333, 0.8333, 0.0677], ["C", 0.1667, 1.0, 0.0677], ["C", 0.3333, 0.3333, 0.0677], ["C", 0.5, 0.6667, 0.0677], ["C", 0.5, 0.1667, 0.0677], ["C", 0.6667, 0.5, 0.0677], ["C", 0.8333, 0.8333, 0.0677], ["C", 0.6667, 1.0, 0.0677], ["C", 0.8333, 0.3333, 0.0677], ["C", 0.0, 0.6667, 0.0677], ["C", 0.0, 0.1667, 0.0677], ["Si", 0.1667, 0.5, 0.1085], ["Si", 0.3333, 0.8333, 0.1085], ["Si", 0.1667, 1.0, 0.1085], ["Si", 0.3333, 0.3333, 0.1085], ["Si", 0.5, 0.6667, 0.1085], ["Si", 0.5, 0.1667, 0.1085], ["Si", 0.6667, 0.5, 0.1085], ["Si", 0.8333, 0.8333, 0.1085], ["Si", 0.6667, 1.0, 0.1085], ["Si", 0.8333, 0.3333, 0.1085], ["Si", 0.0, 0.6667, 0.1085], ["Si", 0.0, 0.1667, 0.1085], ["C", 0.1667, 0.6667, 0.1221], ["C", 0.3333, 0.0, 0.1221], ["C", 0.1667, 0.1667, 0.1221], ["C", 0.3333, 0.5, 0.1221], ["C", 0.5, 0.8333, 0.1221], ["C", 0.5, 0.3333, 0.1221], ["C", 0.6667, 0.6667, 0.1221], ["C", 0.8333, 0.0, 0.1221], ["C", 0.6667, 0.1667, 0.1221], ["C", 0.8333, 0.5, 0.1221], ["C", 0.0, 0.8333, 0.1221], ["C", 0.0, 0.3333, 0.1221], ["Si", 0.1667, 0.6667, 0.1627], ["Si", 0.3333, 0.0, 0.1627], ["Si", 0.1667, 0.1667, 0.1627], ["Si", 0.3333, 0.5, 0.1627], ["Si", 0.5, 0.8333, 0.1627], ["Si", 0.5, 0.3333, 0.1627], ["Si", 0.6667, 0.6667, 0.1627], ["Si", 0.8333, 0.0, 0.1627], ["Si", 0.6667, 0.1667, 0.1627], ["Si", 0.8333, 0.5, 0.1627], ["Si", 0.0, 0.8333, 0.1627], ["Si", 0.0, 0.3333, 0.1627], ["C", 1.0, 0.5, 0.1762], ["C", 0.1667, 0.8333, 0.1762], ["C", 0.0, 0.0, 0.1762], ["C", 0.1667, 0.3333, 0.1762], ["C", 0.3333, 0.6667, 0.1762], ["C", 0.3333, 0.1667, 0.1762], ["C", 0.5, 0.5, 0.1762], ["C", 0.6667, 0.8333, 0.1762], ["C", 0.5, 1.0, 0.1762], ["C", 0.6667, 0.3333, 0.1762], ["C", 0.8333, 0.6667, 0.1762], ["C", 0.8333, 0.1667, 0.1762], ["Si", 1.0, 0.5, 0.2169], ["Si", 0.1667, 0.8333, 0.2169], ["Si", 0.0, 0.0, 0.2169], ["Si", 0.1667, 0.3333, 0.2169], ["Si", 0.3333, 0.6667, 0.2169], ["Si", 0.3333, 0.1667, 0.2169], ["Si", 0.5, 0.5, 0.2169], ["Si", 0.6667, 0.8333, 0.2169], ["Si", 0.5, 1.0, 0.2169], ["Si", 0.6667, 0.3333, 0.2169], ["Si", 0.8333, 0.6667, 0.2169], ["Si", 0.8333, 0.1667, 0.2169], ["C", 0.1667, 0.6667, 0.2305], ["C", 0.3333, 0.0, 0.2305], ["C", 0.1667, 0.1667, 0.2305], ["C", 0.3333, 0.5, 0.2305], ["C", 0.5, 0.8333, 0.2305], ["C", 0.5, 0.3333, 0.2305], ["C", 0.6667, 0.6667, 0.2305], ["C", 0.8333, 0.0, 0.2305], ["C", 0.6667, 0.1667, 0.2305], ["C", 0.8333, 0.5, 0.2305], ["C", 0.0, 0.8333, 0.2305], ["C", 0.0, 0.3333, 0.2305], ["H", 0.1667, 0.6667, 0.2536], ["H", 0.3333, 0.0, 0.2536], ["H", 0.1667, 0.1667, 0.2536], ["H", 0.3333, 0.5, 0.2536], ["H", 0.5, 0.8333, 0.2536], ["H", 0.5, 0.3333, 0.2536], ["H", 0.6667, 0.6667, 0.2536], ["H", 0.8333, 0.0, 0.2536], ["H", 0.6667, 0.1667, 0.2536], ["H", 0.8333, 0.5, 0.2536], ["H", 0.0, 0.8333, 0.2536], ["H", 0.0, 0.3333, 0.2536], ["O", 0.9963, 0.9981, 0.9643], ["Sc", 0.8272, 0.9821, 0.8246], ["Sc", 0.8518, 0.5211, 0.9347], ["O", 0.615, 0.4567, 0.7309], ["O", 0.8578, 0.6859, 0.8465], ["O", 0.9654, 0.703, 0.7727], ["Sc", 0.6178, 0.3169, 0.7617], ["O", 0.8844, 0.1619, 0.854], ["Sc", 0.1774, 0.5475, 0.9329], ["O", 0.3153, 0.8208, 0.6853], ["O", 0.3405, 0.6713, 0.6264], ["O", 0.7788, 0.3831, 0.7917], ["O", 0.6244, 0.5109, 0.6771], ["Sc", 0.1609, 0.149, 0.6524], ["O", 0.8782, 0.1179, 0.7316], ["O", 0.5472, 0.2244, 0.6803], ["O", 0.5006, 0.9966, 0.6269], ["Sc", 0.6608, 0.6736, 0.6518], ["O", 0.2516, 0.3851, 0.7361], ["O", 0.8665, 0.2197, 0.9111], ["O", 0.0129, 0.5219, 0.9637], ["O", 0.8879, 0.4333, 0.8555], ["O", 0.6996, 0.3429, 0.9645], ["Sc", 0.0843, 0.2093, 0.7165], ["Ba", 0.5425, 0.55, 0.8115], ["O", 0.8219, 0.8317, 0.6744], ["O", 0.6996, 0.8608, 0.8572], ["O", 0.1536, 0.3684, 0.9111], ["O", 0.7584, 0.8029, 0.7958], ["O", 0.1294, 0.9889, 0.677], ["Sc", 0.8241, 0.0001, 0.6558], ["O", 0.3309, 0.1796, 0.6259], ["Sc", 0.996, 0.6438, 0.8696], ["Ba", 0.4164, 0.3859, 0.9225], ["Sc", 0.7775, 0.2526, 0.8237], ["O", 0.6834, 0.3469, 0.9115], ["O", 0.6033, 0.1978, 0.848], ["Sc", 0.1899, 0.5754, 0.8213], ["O", 0.9897, 0.9985, 0.6262], ["Ba", 0.8957, 0.8311, 0.7305], ["Sc", 0.7581, 0.4586, 0.6978], ["O", 0.0206, 0.9949, 0.8168], ["O", 0.0903, 0.4603, 0.7859], ["O", 0.3225, 0.3297, 0.6763], ["Sc", 0.4656, 0.5007, 0.7138], ["O", 0.6562, 0.0109, 0.6769], ["Sc", 0.1393, 0.6427, 0.6964], ["Sc", 0.959, 0.5165, 0.7649], ["Sc", 0.3172, 0.5014, 0.6526], ["O", 0.6628, 0.8419, 0.6266], ["O", 0.3204, 0.7397, 0.9139], ["Sc", 0.0052, 0.1885, 0.9374], ["O", 0.3737, 0.6645, 0.7979], ["O", 0.1448, 0.8263, 0.6264], ["O", 0.6467, 0.3249, 0.6253], ["Ba", 0.4596, 0.9109, 0.8547], ["O", 0.9934, 0.4921, 0.6256], ["O", 0.3389, 0.6718, 0.965], ["O", 0.7072, 0.0572, 0.8073], ["O", 0.1542, 0.6288, 0.738], ["Sc", 0.7525, 0.1832, 0.7155], ["O", 0.163, 0.341, 0.9648], ["O", 0.8276, 0.1675, 0.6264], ["O", 0.1698, 0.7296, 0.845], ["O", 0.019, 0.545, 0.9068], ["O", 0.8672, 0.688, 0.9069], ["Sc", 0.277, 0.5629, 0.7573], ["O", 0.8376, 0.1684, 0.9649], ["Sc", 0.9322, 0.7873, 0.8078], ["O", 0.8245, 0.3183, 0.678], ["O", 0.8249, 0.6758, 0.6263], ["Sc", 0.4934, 0.3337, 0.653], ["Ba", 0.1942, 0.209, 0.7863], ["O", 0.1589, 0.3325, 0.6259], ["Sc", 0.0197, 0.3545, 0.877], ["O", 0.8492, 0.6749, 0.9645], ["Ba", 0.2266, 0.9197, 0.9371], ["Sc", 0.509, 0.8194, 0.9346], ["Sc", 0.688, 0.1796, 0.9353], ["Sc", 0.4617, 0.8336, 0.6586], ["O", 0.6435, 0.7608, 0.9124], ["O", 0.5954, 0.0019, 0.9078], ["O", 0.334, 0.1621, 0.9625], ["Sc", 0.6793, 0.3763, 0.8699], ["O", 0.1553, 0.484, 0.6775], ["O", 0.8265, 0.3898, 0.7327], ["O", 0.462, 0.3131, 0.7849], ["O", 0.9282, 0.0026, 0.9119], ["Sc", 0.6524, 0.1711, 0.6517], ["Ba", 0.3345, 0.0433, 0.7128], ["Sc", 0.7817, 0.0243, 0.8891], ["O", 0.578, 0.4936, 0.8696], ["O", 0.4807, 0.6515, 0.7396], ["Sc", 0.9896, 0.3484, 0.6525], ["O", 0.954, 0.6536, 0.6898], ["O", 0.582, 0.1245, 0.7422], ["Sc", 1.0, 0.8072, 0.6557], ["O", 0.4817, 0.6593, 0.6746], ["O", 0.1797, 0.4384, 0.8488], ["O", 0.123, 0.0746, 0.7373], ["O", 0.4911, 0.4999, 0.6256], ["Ba", 0.5978, 0.9002, 0.7639], ["O", 0.508, 0.9991, 0.9627], ["Sc", 0.8214, 0.8234, 0.9382], ["O", 0.5156, 0.5177, 0.9647], ["O", 0.0002, 0.1715, 0.6738], ["O", 0.6756, 0.843, 0.9655], ["Sc", 0.7219, 0.6988, 0.8776]]}, "structure_after_r2scan": {"lattice_angstrom": [[9.228, 5.328, 0.0], [-9.228, 5.328, 0.0], [0.0, 0.0, 46.424]], "sites_fractional": [["Si", 0.998, 0.5, 0.5909], ["Si", 0.1619, 0.8315, 0.5919], ["Si", 0.9966, 0.9976, 0.5902], ["Si", 0.1636, 0.3323, 0.5898], ["Si", 0.3314, 0.6676, 0.5907], ["Si", 0.332, 0.1666, 0.5901], ["Si", 0.4974, 0.4996, 0.5895], ["Si", 0.6637, 0.8342, 0.5906], ["Si", 0.4967, 0.9978, 0.591], ["Si", 0.6643, 0.3336, 0.5897], ["Si", 0.832, 0.6674, 0.591], ["Si", 0.8316, 0.1665, 0.5899], ["C", 0.1652, 0.6669, 0.5774], ["C", 0.331, 0.9989, 0.5778], ["C", 0.1642, 0.1654, 0.577], ["C", 0.3307, 0.4997, 0.577], ["C", 0.4981, 0.8332, 0.577], ["C", 0.498, 0.3336, 0.5764], ["C", 0.6646, 0.6673, 0.5773], ["C", 0.831, 0.9995, 0.5771], ["C", 0.6643, 0.1657, 0.5771], ["C", 0.8315, 0.5006, 0.5772], ["C", 0.9975, 0.8328, 0.5768], ["C", 0.9978, 0.3325, 0.5767], ["Si", 0.1664, 0.6669, 0.5366], ["Si", 0.3328, 0.9994, 0.5367], ["Si", 0.1661, 0.1661, 0.5362], ["Si", 0.3327, 0.5, 0.5362], ["Si", 0.4995, 0.8333, 0.5363], ["Si", 0.4996, 0.3333, 0.5359], ["Si", 0.6665, 0.6669, 0.5363], ["Si", 0.8328, 0.9997, 0.5362], ["Si", 0.6662, 0.1663, 0.5363], ["Si", 0.8332, 0.5004, 0.5364], ["Si", 0.9996, 0.833, 0.5364], ["Si", 0.9996, 0.3331, 0.5361], ["C", 0.1667, 0.5, 0.5226], ["C", 0.3333, 0.8333, 0.5226], ["C", 0.1667, 1.0, 0.5226], ["C", 0.3333, 0.3333, 0.5226], ["C", 0.5, 0.6667, 0.5226], ["C", 0.5, 0.1667, 0.5226], ["C", 0.6667, 0.5, 0.5226], ["C", 0.8333, 0.8333, 0.5226], ["C", 0.6667, 1.0, 0.5226], ["C", 0.8333, 0.3333, 0.5226], ["C", 0.0, 0.6667, 0.5226], ["C", 0.0, 0.1667, 0.5226], ["Si", 0.1667, 0.5, 0.4818], ["Si", 0.3333, 0.8333, 0.4818], ["Si", 0.1667, 1.0, 0.4818], ["Si", 0.3333, 0.3333, 0.4818], ["Si", 0.5, 0.6667, 0.4818], ["Si", 0.5, 0.1667, 0.4818], ["Si", 0.6667, 0.5, 0.4818], ["Si", 0.8333, 0.8333, 0.4818], ["Si", 0.6667, 1.0, 0.4818], ["Si", 0.8333, 0.3333, 0.4818], ["Si", 0.0, 0.6667, 0.4818], ["Si", 0.0, 0.1667, 0.4818], ["C", 0.1667, 0.6667, 0.4682], ["C", 0.3333, 0.0, 0.4682], ["C", 0.1667, 0.1667, 0.4682], ["C", 0.3333, 0.5, 0.4682], ["C", 0.5, 0.8333, 0.4682], ["C", 0.5, 0.3333, 0.4682], ["C", 0.6667, 0.6667, 0.4682], ["C", 0.8333, 0.0, 0.4682], ["C", 0.6667, 0.1667, 0.4682], ["C", 0.8333, 0.5, 0.4682], ["C", 0.0, 0.8333, 0.4682], ["C", 0.0, 0.3333, 0.4682], ["Si", 0.1667, 0.6667, 0.4276], ["Si", 0.3333, 0.0, 0.4276], ["Si", 0.1667, 0.1667, 0.4276], ["Si", 0.3333, 0.5, 0.4276], ["Si", 0.5, 0.8333, 0.4276], ["Si", 0.5, 0.3333, 0.4276], ["Si", 0.6667, 0.6667, 0.4276], ["Si", 0.8333, 0.0, 0.4276], ["Si", 0.6667, 0.1667, 0.4276], ["Si", 0.8333, 0.5, 0.4276], ["Si", 0.0, 0.8333, 0.4276], ["Si", 0.0, 0.3333, 0.4276], ["C", 1.0, 0.5, 0.4142], ["C", 0.1667, 0.8333, 0.4142], ["C", 0.0, 0.0, 0.4142], ["C", 0.1667, 0.3333, 0.4142], ["C", 0.3333, 0.6667, 0.4142], ["C", 0.3333, 0.1667, 0.4142], ["C", 0.5, 0.5, 0.4142], ["C", 0.6667, 0.8333, 0.4142], ["C", 0.5, 1.0, 0.4142], ["C", 0.6667, 0.3333, 0.4142], ["C", 0.8333, 0.6667, 0.4142], ["C", 0.8333, 0.1667, 0.4142], ["Si", 1.0, 0.5, 0.3734], ["Si", 0.1667, 0.8333, 0.3734], ["Si", 0.0, 0.0, 0.3734], ["Si", 0.1667, 0.3333, 0.3734], ["Si", 0.3333, 0.6667, 0.3734], ["Si", 0.3333, 0.1667, 0.3734], ["Si", 0.5, 0.5, 0.3734], ["Si", 0.6667, 0.8333, 0.3734], ["Si", 0.5, 1.0, 0.3734], ["Si", 0.6667, 0.3333, 0.3734], ["Si", 0.8333, 0.6667, 0.3734], ["Si", 0.8333, 0.1667, 0.3734], ["C", 0.1667, 0.6667, 0.3598], ["C", 0.3333, 0.0, 0.3598], ["C", 0.1667, 0.1667, 0.3598], ["C", 0.3333, 0.5, 0.3598], ["C", 0.5, 0.8333, 0.3598], ["C", 0.5, 0.3333, 0.3598], ["C", 0.6667, 0.6667, 0.3598], ["C", 0.8333, 0.0, 0.3598], ["C", 0.6667, 0.1667, 0.3598], ["C", 0.8333, 0.5, 0.3598], ["C", 0.0, 0.8333, 0.3598], ["C", 0.0, 0.3333, 0.3598], ["H", 0.1667, 0.6667, 0.3367], ["H", 0.3333, 0.0, 0.3367], ["H", 0.1667, 0.1667, 0.3367], ["H", 0.3333, 0.5, 0.3367], ["H", 0.5, 0.8333, 0.3367], ["H", 0.5, 0.3333, 0.3367], ["H", 0.6667, 0.6667, 0.3367], ["H", 0.8333, 0.0, 0.3367], ["H", 0.6667, 0.1667, 0.3367], ["H", 0.8333, 0.5, 0.3367], ["H", 0.0, 0.8333, 0.3367], ["H", 0.0, 0.3333, 0.3367], ["Si", 0.0004, 0.5002, 0.9992], ["Si", 0.1673, 0.8321, 0.0095], ["Si", 0.0016, 0.0021, 0.9994], ["Si", 0.168, 0.3354, 0.9992], ["Si", 0.3378, 0.6665, 0.0], ["Si", 0.3345, 0.1677, 0.9968], ["Si", 0.5029, 0.5021, 0.9979], ["Si", 0.671, 0.8337, 1.0], ["Si", 0.5058, 0.998, 0.9987], ["Si", 0.6718, 0.333, 0.999], ["Si", 0.8339, 0.6627, 0.9998], ["Si", 0.8354, 0.166, 0.0002], ["C", 0.1685, 0.6651, 0.0138], ["C", 0.3368, 0.0004, 0.0121], ["C", 0.1693, 0.1675, 0.0124], ["C", 0.3353, 0.5, 0.0132], ["C", 0.5031, 0.833, 0.0134], ["C", 0.5022, 0.3325, 0.0116], ["C", 0.67, 0.6667, 0.0133], ["C", 0.8361, 0.0004, 0.0139], ["C", 0.6674, 0.1649, 0.0132], ["C", 0.8358, 0.4998, 0.0136], ["C", 0.0, 0.8333, 0.0135], ["C", 0.0011, 0.3349, 0.0132], ["Si", 0.1666, 0.665, 0.0552], ["Si", 0.335, 0.0013, 0.0546], ["Si", 0.1674, 0.1677, 0.0534], ["Si", 0.3342, 0.4998, 0.0537], ["Si", 0.5013, 0.8333, 0.0539], ["Si", 0.5, 0.3334, 0.0529], ["Si", 0.6667, 0.6659, 0.0537], ["Si", 0.8339, 0.0005, 0.0541], ["Si", 0.6669, 0.166, 0.0538], ["Si", 0.8329, 0.4991, 0.054], ["Si", 0.9986, 0.8333, 0.0551], ["Si", 0.9996, 0.3334, 0.0538], ["C", 0.1667, 0.5, 0.0677], ["C", 0.3333, 0.8333, 0.0677], ["C", 0.1667, 1.0, 0.0677], ["C", 0.3333, 0.3333, 0.0677], ["C", 0.5, 0.6667, 0.0677], ["C", 0.5, 0.1667, 0.0677], ["C", 0.6667, 0.5, 0.0677], ["C", 0.8333, 0.8333, 0.0677], ["C", 0.6667, 1.0, 0.0677], ["C", 0.8333, 0.3333, 0.0677], ["C", 0.0, 0.6667, 0.0677], ["C", 0.0, 0.1667, 0.0677], ["Si", 0.1667, 0.5, 0.1085], ["Si", 0.3333, 0.8333, 0.1085], ["Si", 0.1667, 1.0, 0.1085], ["Si", 0.3333, 0.3333, 0.1085], ["Si", 0.5, 0.6667, 0.1085], ["Si", 0.5, 0.1667, 0.1085], ["Si", 0.6667, 0.5, 0.1085], ["Si", 0.8333, 0.8333, 0.1085], ["Si", 0.6667, 1.0, 0.1085], ["Si", 0.8333, 0.3333, 0.1085], ["Si", 0.0, 0.6667, 0.1085], ["Si", 0.0, 0.1667, 0.1085], ["C", 0.1667, 0.6667, 0.1221], ["C", 0.3333, 0.0, 0.1221], ["C", 0.1667, 0.1667, 0.1221], ["C", 0.3333, 0.5, 0.1221], ["C", 0.5, 0.8333, 0.1221], ["C", 0.5, 0.3333, 0.1221], ["C", 0.6667, 0.6667, 0.1221], ["C", 0.8333, 0.0, 0.1221], ["C", 0.6667, 0.1667, 0.1221], ["C", 0.8333, 0.5, 0.1221], ["C", 0.0, 0.8333, 0.1221], ["C", 0.0, 0.3333, 0.1221], ["Si", 0.1667, 0.6667, 0.1627], ["Si", 0.3333, 0.0, 0.1627], ["Si", 0.1667, 0.1667, 0.1627], ["Si", 0.3333, 0.5, 0.1627], ["Si", 0.5, 0.8333, 0.1627], ["Si", 0.5, 0.3333, 0.1627], ["Si", 0.6667, 0.6667, 0.1627], ["Si", 0.8333, 0.0, 0.1627], ["Si", 0.6667, 0.1667, 0.1627], ["Si", 0.8333, 0.5, 0.1627], ["Si", 0.0, 0.8333, 0.1627], ["Si", 0.0, 0.3333, 0.1627], ["C", 1.0, 0.5, 0.1762], ["C", 0.1667, 0.8333, 0.1762], ["C", 0.0, 0.0, 0.1762], ["C", 0.1667, 0.3333, 0.1762], ["C", 0.3333, 0.6667, 0.1762], ["C", 0.3333, 0.1667, 0.1762], ["C", 0.5, 0.5, 0.1762], ["C", 0.6667, 0.8333, 0.1762], ["C", 0.5, 1.0, 0.1762], ["C", 0.6667, 0.3333, 0.1762], ["C", 0.8333, 0.6667, 0.1762], ["C", 0.8333, 0.1667, 0.1762], ["Si", 1.0, 0.5, 0.2169], ["Si", 0.1667, 0.8333, 0.2169], ["Si", 0.0, 0.0, 0.2169], ["Si", 0.1667, 0.3333, 0.2169], ["Si", 0.3333, 0.6667, 0.2169], ["Si", 0.3333, 0.1667, 0.2169], ["Si", 0.5, 0.5, 0.2169], ["Si", 0.6667, 0.8333, 0.2169], ["Si", 0.5, 1.0, 0.2169], ["Si", 0.6667, 0.3333, 0.2169], ["Si", 0.8333, 0.6667, 0.2169], ["Si", 0.8333, 0.1667, 0.2169], ["C", 0.1667, 0.6667, 0.2305], ["C", 0.3333, 0.0, 0.2305], ["C", 0.1667, 0.1667, 0.2305], ["C", 0.3333, 0.5, 0.2305], ["C", 0.5, 0.8333, 0.2305], ["C", 0.5, 0.3333, 0.2305], ["C", 0.6667, 0.6667, 0.2305], ["C", 0.8333, 0.0, 0.2305], ["C", 0.6667, 0.1667, 0.2305], ["C", 0.8333, 0.5, 0.2305], ["C", 0.0, 0.8333, 0.2305], ["C", 0.0, 0.3333, 0.2305], ["H", 0.1667, 0.6667, 0.2536], ["H", 0.3333, 0.0, 0.2536], ["H", 0.1667, 0.1667, 0.2536], ["H", 0.3333, 0.5, 0.2536], ["H", 0.5, 0.8333, 0.2536], ["H", 0.5, 0.3333, 0.2536], ["H", 0.6667, 0.6667, 0.2536], ["H", 0.8333, 0.0, 0.2536], ["H", 0.6667, 0.1667, 0.2536], ["H", 0.8333, 0.5, 0.2536], ["H", 0.0, 0.8333, 0.2536], ["H", 0.0, 0.3333, 0.2536], ["O", 0.9923, 0.9909, 0.9643], ["Sc", 0.8235, 0.9561, 0.8243], ["Sc", 0.8462, 0.5057, 0.9346], ["O", 0.6089, 0.4263, 0.7302], ["O", 0.8518, 0.6641, 0.8462], ["O", 0.9619, 0.6728, 0.7736], ["Sc", 0.6223, 0.2908, 0.7608], ["O", 0.8735, 0.1362, 0.8537], ["Sc", 0.1699, 0.5247, 0.933], ["O", 0.3166, 0.8153, 0.6855], ["O", 0.3425, 0.6695, 0.6261], ["O", 0.7808, 0.3504, 0.7914], ["O", 0.6282, 0.5075, 0.6776], ["Sc", 0.1643, 0.149, 0.6517], ["O", 0.876, 0.0905, 0.7306], ["O", 0.5534, 0.2246, 0.6794], ["O", 0.5025, 0.9945, 0.6265], ["Sc", 0.6647, 0.6714, 0.6521], ["O", 0.2489, 0.3567, 0.7352], ["O", 0.8569, 0.1957, 0.9108], ["O", 0.0125, 0.5198, 0.9638], ["O", 0.8712, 0.4038, 0.856], ["O", 0.6982, 0.3357, 0.9644], ["Sc", 0.0823, 0.1753, 0.7163], ["Ba", 0.553, 0.5308, 0.8087], ["O", 0.8274, 0.8294, 0.6743], ["O", 0.6944, 0.8351, 0.8566], ["O", 0.1445, 0.3452, 0.9109], ["O", 0.7655, 0.7843, 0.7946], ["O", 0.1315, 0.9922, 0.6777], ["Sc", 0.8285, 0.9968, 0.6553], ["O", 0.3335, 0.1786, 0.6255], ["Sc", 0.986, 0.6159, 0.8689], ["Ba", 0.4077, 0.363, 0.9224], ["Sc", 0.7658, 0.2198, 0.8242], ["O", 0.6758, 0.3254, 0.9115], ["O", 0.5886, 0.1645, 0.8483], ["Sc", 0.187, 0.5477, 0.8208], ["O", 0.9926, 0.9984, 0.626], ["Ba", 0.8914, 0.8027, 0.7316], ["Sc", 0.7556, 0.4415, 0.6973], ["O", 0.0213, 0.9742, 0.8174], ["O", 0.0933, 0.4309, 0.7854], ["O", 0.3282, 0.328, 0.6756], ["Sc", 0.4641, 0.4756, 0.7132], ["O", 0.6596, 0.0081, 0.6763], ["Sc", 0.1423, 0.6359, 0.6972], ["Sc", 0.9604, 0.4891, 0.7649], ["Sc", 0.3218, 0.5014, 0.6523], ["O", 0.6652, 0.8391, 0.6266], ["O", 0.3174, 0.7127, 0.9128], ["Sc", 0.9985, 0.1712, 0.9374], ["O", 0.3743, 0.6369, 0.7987], ["O", 0.148, 0.8279, 0.6265], ["O", 0.6504, 0.3236, 0.625], ["Ba", 0.456, 0.882, 0.8508], ["O", 0.9939, 0.4894, 0.6254], ["O", 0.3296, 0.6732, 0.9652], ["O", 0.6906, 0.0212, 0.8082], ["O", 0.1565, 0.606, 0.7386], ["Sc", 0.7578, 0.1649, 0.7138], ["O", 0.1589, 0.3374, 0.9643], ["O", 0.8303, 0.165, 0.6261], ["O", 0.1545, 0.6985, 0.843], ["O", 0.0108, 0.5198, 0.9067], ["O", 0.8589, 0.6659, 0.9068], ["Sc", 0.2763, 0.535, 0.7572], ["O", 0.8359, 0.1621, 0.965], ["Sc", 0.9383, 0.7675, 0.8082], ["O", 0.8272, 0.3104, 0.6775], ["O", 0.8287, 0.6752, 0.6263], ["Sc", 0.4978, 0.3325, 0.652], ["Ba", 0.1983, 0.1886, 0.7869], ["O", 0.162, 0.3313, 0.6257], ["Sc", 0.0069, 0.3294, 0.8772], ["O", 0.849, 0.6668, 0.9646], ["Ba", 0.2483, 0.8965, 0.939], ["Sc", 0.5077, 0.7969, 0.934], ["Sc", 0.6834, 0.1629, 0.9354], ["Sc", 0.4635, 0.8302, 0.658], ["O", 0.6433, 0.7468, 0.9118], ["O", 0.5857, 0.9797, 0.9086], ["O", 0.3286, 0.1483, 0.962], ["Sc", 0.6643, 0.3445, 0.8698], ["O", 0.1597, 0.4843, 0.6766], ["O", 0.8269, 0.3714, 0.7324], ["O", 0.4656, 0.2857, 0.7841], ["O", 0.923, 0.9857, 0.9115], ["Sc", 0.6563, 0.1679, 0.6506], ["Ba", 0.3412, 0.0383, 0.7122], ["Sc", 0.771, 0.9991, 0.889], ["O", 0.57, 0.4683, 0.8692], ["O", 0.4814, 0.6239, 0.7404], ["Sc", 0.994, 0.3467, 0.652], ["O", 0.9572, 0.6465, 0.6901], ["O", 0.586, 0.1024, 0.7404], ["Sc", 0.0034, 0.8039, 0.6562], ["O", 0.4865, 0.6595, 0.674], ["O", 0.1655, 0.4103, 0.8491], ["O", 0.1203, 0.0445, 0.7393], ["O", 0.4957, 0.4994, 0.6255], ["Ba", 0.6006, 0.8798, 0.7622], ["O", 0.5057, 0.9931, 0.9631], ["Sc", 0.8204, 0.8102, 0.9379], ["O", 0.5065, 0.5132, 0.9636], ["O", 0.003, 0.1693, 0.6736], ["O", 0.6749, 0.8361, 0.9649], ["Sc", 0.7149, 0.6732, 0.8771]]}, "definitions": "The barrier for holes is the channel's valence edge less the insulator's, and that for electrons is the insulator's conduction edge less the channel's. By our own rule, the glass's valence edge passes over one filled level for every 20 anions, which in oxides usually puts it 0.2 to 0.7 eV under the highest, and with nitrogen can put it further. Its conduction edge passes over up to as many empty levels that are spread over fewer than ten atoms.", "run_times": ["r²SCAN and HSE06 on the channel's crystal (8 atoms): 8 s on 16 vCPUs (Intel Xeon).", "melt, quench and vibrations of the glass with PET-MAD, 6 runs (108 atoms): 1,109 to 1,247 s each on 4 vCPUs (Intel Xeon).", "r²SCAN relaxation of the glass in the DFT code, 6 runs (108 atoms): 198 to 375 s each on 16 vCPUs (AMD EPYC, Intel Xeon).", "levels of the glass in the DFT code, once with HSE06 and twice with dielectric-dependent PBE0, 6 runs (108 atoms): 497 to 1,147 s each on 16 vCPUs (Intel Xeon).", "melt and quench of the insulator on the channel with PET-MAD, 10 runs (276 atoms): 620 to 1,332 s each on 16 vCPUs (AMD EPYC, Intel Xeon).", "r²SCAN relaxation of the stack in the DFT code, 10 runs (372 atoms): 246 to 1,023 s each on 16 vCPUs (AMD EPYC, Intel Xeon)."]}